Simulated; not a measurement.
{"formula": "Ta4GaAl", "space_group": "P4/mcc", "property": "plasma frequency and Fermi velocity", "method": {"name": "r²SCAN", "program": "The DFT code and BoltzTraP2 26.3.1", "known_error": "In our tests on 28 metals, its plasma frequencies missed the measured ones by 13% in the median and were mostly too high, most of all in the magnets Fe and FeSn, at 1.7 and 2.6 times the measured."}, "notes": ["BoltzTraP2 interpolated the bands from 648 irreducible k-points. The sums over the Fermi surface are at 300 K, without spin–orbit coupling. The plasma frequency is Drude's, unscreened. All electrons are taken to have one mean free path λ, which isn't calculated. Correlations that make electrons heavier are left out."], "structure": {"cell": {"a": 6.306, "c": 5.104}, "sites": [["Ta", "8m", 0.1552, 0.3417, 0], ["Ga", "2a", 0, 0, 0.25], ["Al", "2c", 0.5, 0.5, 0.25]], "relaxed_in": "r²SCAN", "starting_structure": "a calculated one from the Alexandria database"}, "values": {"plasma_frequency_eV": 3.65, "rms_fermi_velocity_1e5_m_per_s": 4.04, "resistivity_times_mean_free_path_1e-16_ohm_m2": 15.3, "lowest_plasma_frequency_eV": 3.0, "highest_plasma_frequency_eV": 4.69, "resistivity_times_mean_free_path_along_best_axis_1e-16_ohm_m2": 9.82, "resistivity_times_mean_free_path_along_worst_axis_1e-16_ohm_m2": 21.3}, "ground_state": {"method": "r²SCAN", "program": "dft", "energy_above_hull_meV_per_atom": 46, "magnetic_order": "none"}, "notes_on_the_results": {"notes": ["The plasma frequency is 3.00 eV in the ab plane and 4.69 along c, with a root mean square of 3.65. On their own k-mesh, these sums have 0.53 states per eV and atom at the Fermi level.", "The resistivity times λ is 21.3 × 10⁻¹⁶ Ω m² in the ab plane and 9.82 along c, with a harmonic mean of 15.3."]}, "run_times": {"this_property": ["r²SCAN single point with band energies (12 atoms, 250 k-points, bands at 48 k-points): 16 s on 4 vCPUs (AMD EPYC).", "r²SCAN single point with band energies, 6 runs (12 atoms, 250 k-points): from 12 s (bands at 270 k-points) to 21 s (bands at 648 k-points) on 16 vCPUs (AMD EPYC), summing to 97 s.", "BoltzTraP2, band interpolation and Boltzmann transport, 4 runs (12 atoms): from 2 s (6 bands, 48 irreducible k-points) to 5 s (7 bands, 648 irreducible k-points) on 4 vCPUs (AMD EPYC), summing to 13 s.", "Together these used 28 vCPU-minutes."]}}